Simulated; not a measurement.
{"material": "amorphous Al₉₅Sr₅ oxide", "family": "amorphous high-κ oxides", "design": {"base": "Al", "second": "Sr", "second_percent": 5, "third": null, "third_percent": 0, "fourth": null, "fourth_percent": 0, "nitrogen": 0}, "nominal_atomic_percent": {"Al": 38.38, "O": 59.6, "Sr": 2.02}, "method": "One cell of this glass, which learned potentials quenched from the melt and DFT then relaxed. One cell's values scatter about the glass's. Springs kept the hot anions from pairing. So fast a quench leaves more disorder than a real glass has, and the composition may really crystallise or unmix. VASP then calculated the cells in r²SCAN+rVV10 at one k-point, without spin. A learned potential proposes how the ions follow a strain or a field, and directions in which it slides are pinned. That can leave one cell's modulus a fifth too high. The moduli are Voigt's averages, an upper bound. Neighbours are counted within 1.32 times the cation's usual distance to its three nearest anions, and their means are over the cations. The mean bond length averages each kind of bond's median. The formation energy is from the elements' crystals and molecules, with no correction. The electrons' responses are plain r²SCAN's. The spectrum is of independent electrons on a finer mesh, with the empty bands raised by HSE06's shift. Tauc's line is fitted where α is 30,000 to 200,000 per cm, and no gap is given where it ends well below the cells' lowest transitions. The index is at 633 nm, from ε∞ in a finite field, with that spectrum's dispersion.", "check_against_measurements": {"summary": "Against measurements on dense films and bulk glasses of oxides and oxynitrides, this method's mean error, and its root-mean-square error in a change, were: density 1% low and 5% (45 cases); Young's modulus 18% low and 21% (29 cases); index 1% high and 3% (34 cases); dielectric constant κ 3% low and 37% (76 cases); Tauc gap 13% low and 23% (31 cases, and 1 with no value). Over amorphous materials of all sorts, they were 1% high and 2% for 50 bond lengths, and 1% high and 13% for 53 coordination numbers. No formation energy or thermal conductivity was compared.", "properties": {"density": {"bar": "met", "least_change_taken_as_resolved": "12%"}, "Young's modulus": {"bar": "missed, with an error in a change of 21% (23% among films), against a bar of 11% and 64% for predicting no change", "least_change_taken_as_resolved": "26%"}, "refractive index": {"bar": "missed, with an error in a change of 4.1% among films, against a bar of 3.5% and 19% for predicting no change", "least_change_taken_as_resolved": "7%"}, "dielectric constant κ": {"bar": "missed, with an error in a change of 37% (45% among films), against a bar of 15% and 90% for predicting no change", "least_change_taken_as_resolved": "57%"}, "Tauc gap": {"bar": "missed, with an error in a change of 23%, against a bar of 9% and 39% for predicting no change", "least_change_taken_as_resolved": "26%"}, "mean bond length": {"bar": "missed, with an error in a change of 2.7% among films, against a bar of 2% and 22% for predicting no change", "least_change_taken_as_resolved": "4%"}, "mean coordination number": {"bar": "missed, with an error in a change of 13% (15% among films), against a bar of 10% and 69% for predicting no change", "least_change_taken_as_resolved": "17%"}}}, "atoms_in_the_cell": {"Al": 38, "O": 59, "Sr": 2}, "density_g_per_cm3": 3.242, "youngs_modulus_gpa": 152.201, "mean_coordination": 4.675, "mean_bond_length_angstrom": 1.871, "formation_energy_ev_per_atom": -3.235, "static_dielectric_constant": 8.609, "refractive_index": 1.678, "tauc_gap_ev": 5.35, "bulk_modulus_gpa": 112.339, "shear_modulus_gpa": 59.725, "electronic_dielectric_constant": 2.773, "hse06_gap_between_levels_at_gamma_ev": 5.11, "failures": [], "structure_from_the_learned_potential": {"cubic_cell_side_angstrom": 10.324, "positions_angstrom": {"Al": [[9.295, 0.116, 7.317], [3.815, 7.967, 1.783], [2.862, 5.847, 4.664], [7.387, 1.429, 5.684], [0.077, 3.084, 6.92], [0.63, 1.325, 1.462], [6.563, 8.664, 3.676], [4.47, 4.937, 2.053], [9.174, 3.375, 2.227], [6.05, 9.159, 0.627], [2.092, 0.299, 5.698], [1.225, 8.07, 7.488], [3.223, 3.033, 6.264], [1.507, 4.951, 1.809], [9.996, 5.115, 4.696], [8.727, 8.515, 9.146], [3.47, 1.274, 3.51], [1.025, 2.407, 3.941], [1.157, 8.757, 0.179], [4.766, 1.005, 7.34], [6.758, 4.058, 0.737], [6.71, 6.686, 8.655], [7.034, 3.987, 3.719], [9.517, 10.317, 3.991], [3.524, 8.486, 5.095], [3.901, 8.518, 8.92], [5.88, 8.996, 6.534], [6.416, 3.801, 6.675], [2.182, 4.052, 8.948], [4.662, 5.496, 9.89], [9.062, 3.528, 9.74], [7.045, 1.162, 9.525], [7.387, 6.439, 5.584], [1.195, 7.653, 3.102], [4.282, 5.755, 7.149], [6.734, 1.25, 2.633], [0.929, 1.458, 9.243], [9.682, 5.865, 7.687]], "O": [[2.105, 1.452, 2.384], [1.746, 3.581, 7.246], [3.687, 4.825, 8.564], [5.328, 8.664, 4.912], [6.062, 5.299, 7.527], [5.613, 8.411, 2.195], [0.537, 6.353, 2.118], [10.117, 2.271, 0.104], [3.028, 1.23, 6.862], [1.101, 6.151, 4.581], [1.953, 8.931, 6.146], [0.971, 6.39, 7.628], [3.64, 7.004, 6.062], [8.727, 0.26, 5.67], [6.145, 4.919, 2.509], [9.71, 1.462, 2.745], [6.921, 2.264, 4.245], [0.101, 1.434, 7.681], [7.573, 10.114, 3.383], [8.733, 4.578, 3.514], [9.8, 8.36, 0.182], [5.425, 1.106, 8.942], [6.888, 7.632, 6.909], [1.11, 0.206, 0.138], [7.43, 2.814, 1.996], [4.819, 3.892, 0.633], [6.185, 0.389, 6.379], [2.734, 2.486, 4.599], [9.708, 4.138, 8.226], [8.756, 4.507, 0.83], [0.621, 3.574, 2.55], [7.825, 2.724, 6.776], [7.565, 7.314, 4.081], [9.016, 5.812, 6.031], [3.275, 10.156, 4.451], [6.461, 5.575, 10.098], [4.479, 9.39, 7.527], [4.767, 6.997, 8.708], [7.013, 8.25, 9.817], [9.976, 8.894, 7.756], [4.318, 9.098, 0.218], [7.421, 2.881, 9.688], [8.198, 0.05, 8.706], [3.656, 4.69, 5.768], [0.686, 0.863, 4.833], [3.089, 7.503, 3.609], [1.69, 4.74, 0.124], [2.101, 8.433, 1.609], [4.987, 2.736, 6.727], [2.137, 8.467, 9.001], [10.291, 8.856, 3.441], [2.996, 4.894, 2.981], [0.097, 3.441, 5.194], [6.616, 4.839, 5.201], [6.729, 0.452, 0.849], [4.961, 1.341, 2.688], [4.084, 6.369, 1.047], [8.54, 6.722, 8.663], [2.351, 2.353, 9.403]], "Sr": [[8.56, 6.809, 1.73], [4.003, 1.512, 0.455]]}}, "structure_relaxed_by_dft": {"cubic_cell_side_angstrom": 10.317, "positions_angstrom": {"Al": [[9.286, 0.113, 7.304], [3.812, 7.962, 1.787], [2.867, 5.844, 4.664], [7.379, 1.428, 5.677], [0.078, 3.077, 6.902], [0.622, 1.333, 1.464], [6.562, 8.657, 3.672], [4.463, 4.93, 2.057], [9.166, 3.369, 2.217], [6.039, 9.158, 0.626], [2.085, 0.299, 5.696], [1.224, 8.062, 7.48], [3.226, 3.03, 6.26], [1.496, 4.949, 1.803], [9.992, 5.122, 4.687], [8.718, 8.513, 9.139], [3.472, 1.269, 3.507], [1.032, 2.405, 3.932], [1.158, 8.759, 0.182], [4.763, 1.002, 7.34], [6.752, 4.058, 0.738], [6.707, 6.684, 8.653], [7.035, 3.981, 3.718], [9.51, 10.309, 3.99], [3.526, 8.483, 5.09], [3.896, 8.51, 8.915], [5.88, 8.99, 6.537], [6.417, 3.798, 6.674], [2.17, 4.068, 8.932], [4.659, 5.494, 9.885], [9.05, 3.527, 9.725], [7.038, 1.161, 9.518], [7.388, 6.435, 5.581], [1.187, 7.639, 3.109], [4.29, 5.752, 7.142], [6.735, 1.247, 2.624], [0.924, 1.46, 9.237], [9.675, 5.858, 7.688]], "O": [[2.098, 1.442, 2.391], [1.747, 3.575, 7.232], [3.683, 4.828, 8.557], [5.331, 8.66, 4.913], [6.068, 5.291, 7.531], [5.605, 8.414, 2.195], [0.515, 6.336, 2.135], [10.092, 2.259, 0.098], [3.03, 1.226, 6.856], [1.106, 6.155, 4.582], [1.957, 8.922, 6.142], [0.972, 6.382, 7.639], [3.646, 7.001, 6.06], [8.716, 0.258, 5.66], [6.141, 4.91, 2.511], [9.696, 1.462, 2.75], [6.911, 2.26, 4.24], [0.099, 1.43, 7.673], [7.571, 10.105, 3.373], [8.735, 4.566, 3.511], [9.792, 8.372, 0.183], [5.414, 1.1, 8.946], [6.885, 7.621, 6.907], [1.124, 0.213, 0.145], [7.423, 2.813, 1.994], [4.815, 3.888, 0.633], [6.185, 0.388, 6.379], [2.738, 2.48, 4.597], [9.704, 4.13, 8.214], [8.747, 4.5, 0.825], [0.627, 3.552, 2.522], [7.83, 2.723, 6.766], [7.562, 7.306, 4.076], [9.015, 5.808, 6.031], [3.272, 10.148, 4.451], [6.458, 5.573, 10.095], [4.478, 9.386, 7.527], [4.771, 6.994, 8.705], [7.004, 8.252, 9.803], [9.966, 8.885, 7.747], [4.307, 9.094, 0.22], [7.409, 2.882, 9.677], [8.191, 0.05, 8.697], [3.661, 4.685, 5.762], [0.682, 0.868, 4.832], [3.093, 7.494, 3.607], [1.673, 4.762, 0.113], [2.095, 8.409, 1.608], [4.99, 2.732, 6.729], [2.132, 8.466, 8.992], [10.29, 8.846, 3.459], [2.98, 4.894, 2.976], [0.112, 3.449, 5.178], [6.622, 4.834, 5.202], [6.732, 0.452, 0.848], [4.96, 1.327, 2.678], [4.09, 6.365, 1.052], [8.537, 6.715, 8.67], [2.334, 2.375, 9.406]], "Sr": [[8.544, 6.8, 1.7], [3.983, 1.507, 0.452]]}}, "run_times": ["melt and quench on the learned potential PET-MAD-S 1.6 (with VASP's single points, to correct its pressure), 6 runs (99 atoms): 6,244 to 6,448 s each on 4 vCPUs (AMD EPYC).", "r²SCAN+rVV10 relaxation in VASP, 6 runs (99 atoms): 257 to 496 s each on 16 vCPUs (AMD EPYC).", "r²SCAN response to a field in VASP, 4 runs (99 atoms): 423 to 907 s each on 16 vCPUs (AMD EPYC, Intel Xeon).", "r²SCAN+rVV10 force constants in VASP, 4 runs (99 atoms): 330 to 560 s each on 16 vCPUs (AMD EPYC).", "r²SCAN+rVV10 elastic constants in VASP, 6 runs (99 atoms): 616 to 880 s each on 16 vCPUs (AMD EPYC).", "HSE06 levels in VASP, 4 runs (99 atoms): 70 to 197 s each on 16 vCPUs (AMD EPYC).", "r²SCAN optical spectrum in VASP, 4 runs (99 atoms): 273 to 503 s each on 16 vCPUs (AMD EPYC, Intel Xeon)."]}